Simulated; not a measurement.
{"formula": "In2V2O7", "space_group": "Cm", "property": "band gap", "method": {"name": "HSE06, without phonons or spin–orbit coupling", "program": "dft", "known_error": "In our tests on seven magnetic oxides of Ti or V, HSE06's gap was 0.9 to 2.2 eV wider than the measured one."}, "notes": ["The least direct gap is taken within one spin.", "HSE06's band edges were sought on its k-mesh, at points where the ground state's bands lie at or near their edges, and where its own levels pointed to a narrower gap. So a place that symmetry doesn't fix is usually taken from those bands, and is only rough.", "HSE06 can hold up moments and open a false gap in a compound that is really a metal, as many with one d electron or a mixed valence are.", "HSE06 with spin–orbit coupling isn't set up here for magnets.", "Spin–orbit coupling, which is left out, may change this gap.", "Coordinates of k are in the reciprocal axes of the conventional cell.", "The remaining notes are on the crystal's structure and ground state.", "The crystal's structure is within 0.1 Å of space group C2/m.", "r²SCAN+U can choose the wrong magnetic order, or give one to a crystal that really has none.", "A U can give moments to a compound with one d electron that really has none, as it does the metal SrVO₃, and VO₂, whose ions really pair.", "With a U, an order of the d orbitals can distort a crystal far more than it really does."], "caution": "The crystal's structure or ground state is in some doubt; see the notes after the results.", "structure": {"cell": {"a": 6.355, "b": 9.127, "c": 5.142, "beta": 100.13}, "sites": [["In", "4b", 0, 0.187, 0], ["V", "2a", 0.2478, 0, 0.6016], ["V", "2a", 0.7478, 0, 0.397], ["O", "2a", 0.0725, 0, 0.2741], ["O", "2a", 0.5008, 0, 0.5006], ["O", "2a", 0.9277, 0, 0.7229], ["O", "4b", 0.2301, 0.3325, 0.2127], ["O", "4b", 0.2712, 0.1662, 0.7982]], "relaxed_in": "r²SCAN+U (U = 1 eV on V)", "starting_structure": "a calculated one from the Alexandria database"}, "values": {"band_gap_eV": 2.3, "gap_type": "indirect", "valence_top_at": "near k = (0.08, 0.02, 0.44)", "conduction_bottom_at": "zone-boundary point k = (0.5, 0.5, 0)", "least_direct_gap_eV": 2.48, "least_direct_gap_at": "zone-boundary point k = (0.5, 0.5, 0)", "band_gap_with_spin_orbit_eV": null, "sizes_of_the_largest_moments_within_atomic_spheres_μB": {"V": 0.79}}, "ground_state": {"method": "r²SCAN+U", "program": "dft", "energy_above_hull_meV_per_atom": 26, "band_gap_eV": 0.56, "magnetic_order": "ferromagnetic", "kind_of_order_is_decided_in_this_method": false}, "notes_on_the_results": {"notes": ["Both edges belong to the majority spin.", "The remaining notes are on the crystal's structure and ground state.", "The crystal's relaxation began in space group C2/m with 11 atoms in the primitive cell, and didn't keep that symmetry.", "The magnetic order is undecided, since the lowest states are too close to rank with confidence.", "The gap depends on the order: in r²SCAN+U and on the same k-points, another state, with opposed spins and no net moment, has a gap that is 0.28 eV wider."]}, "run_times": {"this_property": ["HSE06 single point with band energies (11 atoms, 48 k-points, bands at 4 k-points, spin-polarised): 2.3 min on 16 vCPUs (AMD EPYC)."]}}